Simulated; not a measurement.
{"formula": "BeCl2", "space_group": "I4_1/acd", "property": "elastic stiffness", "method": {"name": "r²SCAN, from the stresses under strains of about 1% with the atoms relaxed, at 0 K", "program": "dft", "known_error": "In our tests of r²SCAN on semiconductors and insulators without moments, the bulk modulus was typically 6% from the measured one (167 crystals), and the shear modulus 4%, mostly too high (57)."}, "notes": ["The constants are the independent ones, in Voigt's notation, with x along a and y in the plane of a and b.", "The first three moduli are a polycrystal's, as Hill's means of Reuss's and Voigt's bounds, and they give the sound speeds and the Debye temperature. The hydrostatic bulk modulus is a single crystal's, in the limit of zero pressure. The minimum conductivity is Cahill's estimate of what vibrations alone would carry in the same solid fully disordered, at high temperature, and isn't the crystal's.", "An elastically stable crystal can still have unstable vibrations.", "The remaining notes are on the crystal's structure and ground state.", "The gap of a halide in r²SCAN is typically 25 to 35% too narrow, by our tests."], "structure": {"origin_choice": 2, "cell": {"a": 10.841, "c": 18.035}, "sites": [["Be", "32g", 0.0844, 0.125, 0.311], ["Cl", "16d", 0, 0.25, 0.0061], ["Cl", "16e", 0.1809, 0, 0.25], ["Cl", "32g", 0.0394, 0.0356, 0.8755]], "relaxed_in": "r²SCAN", "starting_structure": "a measured one from the Crystallography Open Database"}, "values": {"bulk_modulus_GPa": 10.0, "shear_modulus_GPa": 8.9, "young_modulus_GPa": 20.6, "poisson_ratio": 0.16, "elastically_stable": true, "elastic_constants_GPa": {"C11": 22.1, "C12": -3.5, "C13": 8.7, "C33": 24.8, "C44": 10.6, "C66": 7.8}, "density_g_per_cm3": 2.0, "hydrostatic_bulk_modulus_GPa": 9.3, "bulk_modulus_bounds_GPa": [9.3, 10.8], "shear_modulus_bounds_GPa": [8.3, 9.5], "universal_anisotropy_index": 0.87, "bulk_over_shear_modulus": 1.13, "young_moduli_along_x_y_z_GPa": [16.8, 16.8, 16.7], "linear_compressibilities_along_x_y_z_per_TPa": [52.0, 52.0, 3.87], "longitudinal_sound_speed_km_per_s": 3.3, "transverse_sound_speed_km_per_s": 2.11, "mean_sound_speed_km_per_s": 2.32, "debye_temperature_K": 246, "minimum_lattice_thermal_conductivity_W_per_m_K": 0.53}, "measured": ["Measured on BeCl2 (orthorhombic, Ibam): density 1.9 g/cm³ (298 K).", "Measured on BeCl2 (phase not stated): density 1.9 g/cm³ (specific gravity).", "Measured on BeCl2 (phase not stated): density 1.899 g/cm³ (298 K)."], "ground_state": {"method": "r²SCAN", "program": "dft", "energy_above_hull_meV_per_atom": 0, "magnetic_order": "none"}, "run_times": {"this_property": ["r²SCAN relaxation in a fixed cell for the elastic constants, 5 runs (48 atoms, 16 k-points): from 11 s (1 step) to 50 s (4 steps) on 16 vCPUs (Intel Xeon), summing to 2.9 min."]}}